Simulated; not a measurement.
{"formula": "PrPdPb", "space_group": "P-62m", "property": "surface energy and work function", "of": {"face": "(1 0 -1 0)", "termination": "Pr, with Pd at 0.51 Å beneath it as cut"}, "method": {"name": "r²SCAN on a slab", "program": "our DFT code", "known_error": "In our r²SCAN tests, work functions were 0.2 eV too low on average and up to 0.7 (37 faces of 16 crystals), and five elements' mean surface energies within 21% of measurement; compounds' are untested."}, "notes": ["The surface stress is rough: in our test on one face of a metal, it went from 0.8 to 1.9 N/m with the mesh and the thickness.", "The cut breaks 12.3 Pr–Pb (3.34 Å), 12.3 Pr–Pd (3.15 Å) and 6.2 Pd–Pb (2.95 Å) bonds per nm², for the two new faces together.", "The slab is bare and stoichiometric. A learned potential (PET-OMat) chose its cut and starting positions, from which r²SCAN relaxed it. A reconstruction may have been missed, and no other thickness was tried.", "The values leave out spin–orbit coupling.", "The remaining notes are on the crystal's structure and ground state.", "Pr is calculated as trivalent, with its 4f electrons held in the core, so their moment and levels are left out. Its PAW file is pslibrary's, regenerated with an added f projector that was set by agreement with VASP.", "The ground state's values with spin–orbit coupling are our DFT code's without it, plus the changes that VASP finds in r²SCAN, since our DFT code can't add it with our PAW files that hold 4f electrons in the core."], "caution": "The crystal's structure or ground state is in some doubt; see the notes after the results.", "structure": {"cell": {"a": 7.821, "c": 4.152}, "sites": [["Pr", "3f", 0.4083, 0, 0], ["Pd", "1a", 0, 0, 0], ["Pd", "2d", "1/3", "2/3", 0.5], ["Pb", "3g", 0.7435, 0, 0.5]], "relaxed_in": "r²SCAN", "starting_structure": "a calculated one from the Materials Project", "slab": {"atoms": 18, "thickness_A": 13.5, "surface_cell": {"a": 4.15, "b": 7.82, "gamma": 90.0}}}, "values": {"surface_energy_J_per_m2": 1.09, "work_function_eV": 3.06, "tensile_surface_stress_averaged_over_directions_N_per_m": 1.1, "outer_atoms_move_out_from_slab_middle_A": {"Pr": -0.23}}, "ground_state": {"method": "r²SCAN", "program": "our DFT code", "energy_above_hull_meV_per_atom": 0, "magnetic_order_without_4f_moments": "none"}, "notes_on_the_results": {"notes": ["The remaining notes are on the crystal's structure and ground state.", "Learned potentials relaxed some other structures of this formula and put them higher, and DFT didn't calculate them, so one may still be lower."]}, "run_times": {"this_property": ["The learned potential PET-OMat, first guess at the structure, which DFT may not use (9 atoms): 8 s on 4 vCPUs (Intel Xeon).", "The learned potential PET-OMat, screening and relaxations of candidate slabs, 3 runs (at most 112 atoms): from 22 s (1 face) to 3.4 min (10 faces) on 16 vCPUs (AMD EPYC), summing to 4.4 min.", "Our DFT code, r²SCAN relaxation in a fixed cell, 3 runs (cell with vacuum): from 32 s (18 atoms, 45 k-points, 5 steps) to 1.7 min (36 atoms, 25 k-points, 6 steps) on 16 vCPUs (AMD EPYC), summing to 2.8 min.", "Our DFT code, r²SCAN single point, 3 runs (cell with vacuum): from 26 s (27 atoms, 49 k-points) to 90 s (36 atoms, 49 k-points) on 16 vCPUs (AMD EPYC), summing to 2.5 min.", "Our DFT code, r²SCAN single point, 3 runs (9 atoms): from 32 s (784 k-points) to 2.0 min (1,127 k-points) on 4 vCPUs (AMD EPYC), summing to 4.4 min.", "Together these used 2.9 vCPU-hours.", "These runs were for 3 cuts of its faces together."]}}